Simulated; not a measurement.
{"formula": "Pb3O4", "space_group": "P4_2/mbc", "property": "quasiparticle band gap", "method": {"name": "G₀W₀ from r²SCAN, without phonons or spin–orbit coupling, but for the values that name the coupling", "program": "dft", "known_error": "In our tests on nine simple compounds of Tl, Pb or Bi, G₀W₀ from r²SCAN was 0.3 eV too wide on average with spin–orbit coupling."}, "notes": ["For the gap with spin–orbit coupling, each band edge is moved as the coupling moves it in r²SCAN.", "Excitons absorb light below this gap: by some tens of meV in a covalent semiconductor, by up to several tenths of an eV in an oxide, and by 1 to 4 eV where molecular ions or separate groups, such as NO₂⁻ or VO₄³⁻, hold them.", "The DFT code gives the quasiparticle levels, and our own scripts extrapolate them in plane waves and k-points and interpolate them onto a denser mesh of k-points."], "structure": {"cell": {"a": 8.903, "c": 6.629}, "sites": [["Pb", "4d", 0, 0.5, 0.25], ["Pb", "8h", 0.1453, 0.1641, 0], ["O", "8g", 0.329, 0.829, 0.25], ["O", "8h", 0.0946, 0.6341, 0]], "relaxed_in": "r²SCAN", "starting_structure": "a measured one from the Crystallography Open Database"}, "values": {"band_gap_eV": 2.51, "gap_type": "indirect", "valence_top_at": "M", "conduction_bottom_at": "Γ", "least_direct_gap_eV": 2.59, "least_direct_gap_at": "Γ", "numerical_error_eV": 0.06, "quasiparticle_weight_at_valence_top": 0.76, "quasiparticle_weight_at_conduction_bottom": 0.79, "gap_between_the_same_states_in_r²SCAN_eV": 1.53, "gap_between_the_same_states_with_bare_exchange_eV": 7.6, "band_gap_with_spin_orbit_eV": 2.47, "least_direct_gap_with_spin_orbit_eV": 2.53}, "measured": ["Measured: band gap 2.1 eV (diffuse reflectance spectroscopy).", "Measured: band gap 2.14 eV (red lead).", "Measured: band gap 2.25 eV (red lead)."], "ground_state": {"method": "r²SCAN", "program": "dft", "energy_above_hull_meV_per_atom": 0, "band_gap_eV": 1.53, "band_gap_with_spin_orbit_eV": 1.48, "magnetic_order": "none"}, "notes_on_the_results": {"notes": ["On 16 k-points, with the screening and the empty bands cut off at 100 eV, G₀W₀'s gap is an unconverged 2.35 eV. Extrapolating the mesh, from 8 and 16 points, changes that by 0.00 eV. Extrapolating the basis, by runs with harder PAW files and cutoffs of up to 260 eV on a coarser mesh, and by a remainder that is fitted to higher cutoffs in small cells, changes it by +0.16 eV. The numerical error is about ±0.06 eV, mostly from the basis.", "The remaining notes are on the crystal's structure and ground state.", "The crystal's relaxation began in space group Pbam with 28 atoms in the primitive cell, and ended within 0.03 Å of the higher symmetry of space group P4_2/mbc."]}, "run_times": {"this_property": ["G₀W₀@r²SCAN quasiparticle energies with their ground state, 3 runs (28 atoms): from 29 s (8 k-points, 1,325 bands, 100 eV screening cutoff) to 1.7 min (16 k-points, 1,325 bands, 100 eV screening cutoff) on 16 vCPUs (AMD EPYC), summing to 3.2 min.", "G₀W₀@r²SCAN quasiparticle energies with their ground state, 2 runs (28 atoms, 2 k-points): 29 s (1,325 bands, 100 eV screening cutoff) and 79 s (1,464 bands, 105 eV screening cutoff) on 4 vCPUs (AMD EPYC).", "G₀W₀@r²SCAN quasiparticle energies with their ground state (28 atoms, 2 k-points, 5,182 bands, 260 eV screening cutoff): 66 s on 60 vCPUs (AMD EPYC).", "r²SCAN single point with band energies (28 atoms, 16 k-points, bands at 2 k-points): 23 s on 4 vCPUs (AMD EPYC).", "r²SCAN+SOC single point with band energies (28 atoms, 16 k-points, with a search for the band edges over many further k-points): 36 s on 16 vCPUs (AMD EPYC).", "Together these used 2.3 vCPU-hours."]}}